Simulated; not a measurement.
{"formula": "Na4UMo4O16", "space_group": "I4_1/a", "property": "relaxed structure and formation energy", "method": {"name": "r²SCAN+U (U = 1 eV on uranium and 2.7 eV on Mo)", "program": "dft", "known_error": "On oxides and halides of Ce and uranium in our tests, it missed measured formation enthalpies by 0.04 eV per atom on average."}, "notes": ["A learned potential took the relaxation's first steps, and DFT finished it. No distortion of lower symmetry was looked for, except any that an order of spins or orbitals brings, so the crystal may be unstable against one.", "The values with spin–orbit coupling rest on a further run, with no atom moved and the spins started along c. All the others leave it out.", "The hull is built from a list of measured and predicted phases of these elements, in the same method. Most of those were relaxed by a learned potential and then loosely by DFT, which in a few left the potential's cell as it was.", "The energies of the metals with a U, and of O₂, F₂ and Cl₂, each have a shift that is fitted to measured formation enthalpies.", "A label such as O1 counts that element's sites, in the structure's order.", "The formation energy is relative to bcc Na, uranium's fitted energy, Mo's fitted energy and O₂'s fitted energy.", "Our list of phases has no other structure of this formula, so none was compared.", "The moments on uranium are the spins alone, without the orbital moment, which opposes the spin and is usually as large or larger. The real moments on uranium, and their order, may be quite different, or they may vanish.", "Uranium has no stable isotope, so this crystal is radioactive.", "The formation energy isn't corrected for spin–orbit coupling.", "In our tests on UO₂, CeO₂ and CeF₃, the gap in r²SCAN+U was about 1 to 3 eV too narrow (against the measured gaps in Chen and Kaltsoyannis, J. Phys. Chem. C 126, 11426, 2022; Lukens et al., Chemical Science, 2023; and Itoh et al., Journal of Luminescence, 2009).", "With spin–orbit coupling a gap in r²SCAN+U is usually too narrow, so it needn't be nearer the real one than the gap without.", "r²SCAN+U can choose the wrong magnetic order, or give one to a crystal that really has none."], "caution": "Some of these results are doubtful; see the notes after them.", "values": {"formation_energy_eV_per_atom": -2.3, "energy_above_hull_meV_per_atom": 0, "band_gap_eV": 1.68, "gap_is_direct": true, "least_direct_gap_eV": 1.68, "density_g_per_cm3": 4.25, "volume_Å3_per_atom": 15.14, "magnetic_order": "ferromagnetic", "kind_of_order_is_decided_in_this_method": false, "net_moment_μB_per_formula_unit": 2.0, "band_gap_with_spin_orbit_eV": 1.48, "dimensions_of_bonding": 3, "is_polar": false, "nearest_neighbours_Å": {"Mo–O": 1.73, "Na–O": 2.34, "U–O": 2.34}, "neighbours": {"Na": "6 O at 2.34 to 2.46 Å", "U": "8 O (4 at 2.34 and 4 at 2.39 Å) [UO₈ triangular dodecahedron]", "Mo": "4 O at 1.73 to 1.83 Å [MoO₄ tetrahedron, angles 107 to 113°]", "O1 and O4": "1 Mo at 1.73 to 1.74 Å and 2 Na at 2.34 to 2.46 Å", "O2 and O3": "1 Mo at 1.80 to 1.83 Å, 1 U at 2.34 to 2.39 Å and 1 Na at 2.45 Å"}, "shortest_distances_of_other_pairs_Å": {"Na–Mo": 3.5, "Na–Na": 3.66, "U–Mo": 3.76, "Na–U": 3.82}, "lowest_mixture_of_other_formulas": [{"formula": "Na2Mo2O7", "space_group": "Cmce", "share_of_atoms": 0.66, "formation_energy_eV_per_atom": -2.091, "structure_is_from": "the Materials Project"}, {"formula": "Na2MoO4", "space_group": "Fd-3m", "share_of_atoms": 0.14, "formation_energy_eV_per_atom": -2.158, "structure_is_from": "the Materials Project"}, {"formula": "U2O5", "space_group": "C2/c", "share_of_atoms": 0.14, "formation_energy_eV_per_atom": -3.477, "structure_is_by_analogy": true}, {"formula": "MoO2", "space_group": "P4_2/mnm", "share_of_atoms": 0.06, "formation_energy_eV_per_atom": -2.052, "structure_is_from": "the Materials Project"}], "energy_above_that_mixture_meV_per_atom": -9}, "structure": {"origin_choice": 2, "cell": {"a": 11.353, "c": 11.748}, "sites": [["Na", "16f", 0.118, 0.0313, 0.3443], ["U", "4a", 0, 0.25, 0.125], ["Mo", "16f", 0.0909, 0.0683, 0.8678], ["O", "16f", 0.0407, 0.4065, 0.7971], ["O", "16f", 0.061, 0.3642, 0.2856], ["O", "16f", 0.0855, 0.4255, 0.0603], ["O", "16f", 0.179, 0.4569, 0.4793]], "relaxed_in": "r²SCAN+U (U = 1 eV on uranium and 2.7 eV on Mo)", "before_relaxation": {"source": "a calculated one from the Materials Project", "space_group": "I4_1/a", "origin_choice": 2, "cell": {"a": 11.455, "c": 12.063}, "sites": [["Na", "16f", 0.1158, 0.0269, 0.3445], ["U", "4a", 0, 0.25, 0.125], ["Mo", "16f", 0.0899, 0.0702, 0.87], ["O", "16f", 0.0421, 0.4035, 0.7991], ["O", "16f", 0.0605, 0.3621, 0.2812], ["O", "16f", 0.0857, 0.4242, 0.0626], ["O", "16f", 0.1723, 0.4577, 0.4751]]}}, "notes_on_the_results": {"notes": ["The lowest orders that were compared lie within 1 meV per magnetic atom of each other, so in this method the crystal would order only below about 10 K, if at all, unless other pairs of spins couple more strongly.", "Through its 6 O, Na shares edges with 2 Na and 1 U, and corners with 6 Mo. Through its 8 O, U shares edges with 4 Na, and corners with 8 Mo. Through its 4 O, Mo shares corners with 6 Na and 2 U.", "The relaxed crystal is itself among the listed phases, one from the Materials Project, and the Materials Project or the COD lists a sample in its space group.", "The magnetic order is undecided, since the lowest states are too close to rank with confidence.", "An order of the f orbitals shifts atoms by up to 0.02 Å, which is averaged out in the structure that is given. Before that averaging, U has 8 O at 2.33 to 2.40 Å.", "Occupations of the f and d shells' natural orbitals, out of 1 for each spin, with U = 2.7 eV on Mo and 1 eV on uranium: U, majority 0.99, 0.98, 0.09, 0.08 × 2, 0.05 × 2 and minority 0.07, 0.06 × 2, 0.05 × 2, 0.04, 0.02; Mo, 0.41 × 2, 0.40, 0.39, 0.38 in both spins. These 5f orbitals are found without spin–orbit coupling, which would mix them, so the real states are combinations of them.", "The electrons with a U may settle in several states, and this is the lowest that a search found in this cell. The orbitals with a U have less symmetry than the starting structure, and the atoms were free to follow.", "The band gap is direct, at the zone-boundary point k = (0, 0, 1). Both edges of the gap belong to the majority spin. Here k is in the reciprocal axes of the conventional cell.", "Its band edges weren't searched for again with spin–orbit coupling, so its gap with that may be too wide."]}, "run_times": {"relaxation_and_ground_state": ["The learned potential PET-OMat, first guess at the structure, which DFT may not use (50 atoms): 11 s on 4 vCPUs (AMD EPYC).", "r²SCAN+U single point, 18 runs: from 27 s (50 atoms, 16 k-points, light settings) to 4.6 min (100 atoms, 8 k-points, spin-polarised, light settings) on 16 vCPUs (AMD EPYC), summing to 41 min.", "r²SCAN+U search for the lowest filling of the orbitals, 2 runs (50 atoms, 4 k-points, spin-polarised, light settings): 4.2 to 7.0 min each on 16 vCPUs (AMD EPYC).", "r²SCAN+U search for the lowest filling of the orbitals (50 atoms, 4 k-points, spin-polarised, light settings): 2.5 min on 4 vCPUs (AMD EPYC).", "r²SCAN+U relaxation, 4 runs (50 atoms, spin-polarised): from 10 min (16 k-points, 8 steps) to 18 min (4×4×4 k-mesh, 2 steps) on 16 vCPUs (AMD EPYC), summing to 59 min.", "r²SCAN+U relaxation (100 atoms, 32 k-points, spin-polarised, 2 steps): 46 min on 32 vCPUs (AMD EPYC).", "r²SCAN+U single point with band energies, 3 runs (50 atoms, spin-polarised): from 1.9 min (2×2×2 k-mesh, bands at 16 k-points) to 10 min (4×4×4 k-mesh, bands at 43 k-points) on 16 vCPUs (AMD EPYC), summing to 21 min.", "r²SCAN+U+SOC single point with band energies (50 atoms, 2×2×2 k-mesh, bands at 16 k-points): 8.9 min on 32 vCPUs (AMD EPYC).", "Together these used 65 vCPU-hours."]}}